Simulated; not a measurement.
{"formula": "Cu2P2O7", "space_group": "C2/m", "property": "effective masses", "method": {"name": "r²SCAN without spin–orbit coupling or phonons, as the bare bands' conductivity masses, averaged over each edge's carriers at 300 K", "program": "The DFT code and BoltzTraP2 26.3.1"}, "notes": ["A carrier's mass is the harmonic mean over directions.", "The distance to the next band is the least at one k-point, among the states within 0.1 eV of the edge.", "The moments are held in their order, which a real crystal may have lost at 300 K. Another order, even of nearly the same energy, can halve or double a heavy mass.", "The remaining notes are on the crystal's structure and ground state.", "r²SCAN can choose the wrong magnetic order, or give one to a crystal that really has none."], "caution": "Some of these results are doubtful; see the notes after them.", "structure": {"cell": {"a": 6.947, "b": 8.122, "c": 4.576, "beta": 110.08}, "sites": [["Cu", "4g", 0, 0.3118, 0], ["P", "4i", 0.199, 0, 0.4085], ["O", "2c", 0, 0, 0.5], ["O", "4i", 0.3786, 0, 0.7224], ["O", "8j", 0.2018, 0.1551, 0.2275]], "relaxed_in": "r²SCAN", "starting_structure": "a calculated one from the Open Quantum Materials Database"}, "values": {"electron_mass_mₑ": 7.9, "electron_masses_by_direction_mₑ": {"along b": 4.1, "at 19° from the normal to the bc plane": 9.5, "at 19° from c": 32}, "electron_density_of_states_mass_mₑ": 13, "effective_density_of_conduction_states_at_300_K_per_cm3": 1.1e+21, "distance_to_the_next_conduction_band_of_its_spin_eV": 0.0, "hole_mass_mₑ": 6.5, "hole_masses_by_direction_mₑ": {"at 5° from a": 2.7, "at 5° from the normal to the ab plane": 19, "along b": 25}, "hole_density_of_states_mass_mₑ": 11, "effective_density_of_valence_states_at_300_K_per_cm3": 9.2e+20, "distance_to_the_next_valence_band_of_its_spin_eV": 0.15}, "ground_state": {"method": "r²SCAN", "program": "dft", "energy_above_hull_meV_per_atom": 0, "magnetic_order": "antiferromagnetic"}, "notes_on_the_results": {"notes": ["The gap of these bands, 1.59 eV, is well under HSE06's, 4.25, but HSE06 can overstate the gaps of such compounds, so either may be the nearer.", "The magnetic cell is twice as large as the crystal's primitive cell. That folds the bands, so the next band can be the same one, brought from another wavevector.", "The remaining notes are on the crystal's structure and ground state.", "The crystal's relaxation began in space group P1 with 11 atoms in the primitive cell, and ended within 0.03 Å of the higher symmetry of space group C2/m.", "Without a U, the gap in r²SCAN of a compound with moments on an open d shell can be several times too narrow."], "on_the_method": {"known_error": "We have no test on magnets or on bands as narrow as its electrons' and holes', whose masses depend strongly on the functional, and whose real carriers often hop as small polarons."}}, "run_times": {"this_property": ["r²SCAN single point with band energies, 6 runs (22 atoms, 162 k-points, spin-polarised): from 42 s (bands at 2 k-points) to 1.8 min (bands at 309 k-points) on 16 vCPUs, summing to 7.0 min.", "BoltzTraP2, band interpolation and Boltzmann transport (22 atoms, 12 bands, 498 irreducible k-points): 10 s on 4 vCPUs (Intel Xeon).", "Together these used 1.9 vCPU-hours."]}}